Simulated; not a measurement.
{"formula": "Sr2AuAs", "space_group": "Fm-3m", "property": "orbital make-up of the electronic states", "method": {"name": "r²SCAN+rVV10, with Löwdin's projections of the states", "program": "our DFT code", "known_error": "In our tests on 61 crystals, our DFT code and VASP agreed within 0.05 eV on a centre and 1 point on a share nine times in ten, but another choice of orbitals often changes a share by 10 to 60% of itself, and typically moves a centre by 0.1 eV, or by 0.3 for an early metal's d and 0.7 for a metal's p."}, "notes": ["Our DFT code projects the states on free atoms' orbitals, made orthogonal by Löwdin's method, and our own script averages over energy, so counts and shares are approximate.", "A shell's centre is the mean energy of the middle 80% of its filled states, over all its element's atoms, and its marks are the means around their 10% and 90% points. Its count includes its share of the bonds, so a formally empty shell has one too.", "Energies are from the valence-band top, and states are counted down to −12 eV, or −17 for As 4s and As 4p. A shell may have gaps between its marks, so its centre is a mean and needn't be a level. Weight in a distant band can pull a mark far out, and the centre too.", "The shares of the highest filled and the lowest empty state are means over any states that are degenerate with them. Those within 0.3 eV can differ, since a flatter band nearby can outweigh that state.", "The rest of the states lies in shells that aren't named, such as most elements' outer s, or in no orbital, as between the atoms. Most metals' empty p shells aren't projected on, so their neighbours' counts and shares take in part of that weight.", "The empty d shell of Sr is projected on for the shares, and not for the counts.", "The d shell of Sr is wide enough to take in part of the neighbours' states, so its weight in the filled states can be too high.", "These states are calculated without spin–orbit coupling, which would split Au 5d."], "caution": "The crystal's structure or ground state is in some doubt; see the notes after the results.", "values": {"filled_shells": {"Au 5d": {"electrons_per_atom": 9.9, "centre_eV": -4.19, "lower_mark_eV": -4.4, "upper_mark_eV": -4.0}, "As 4s": {"electrons_per_atom": 1.8, "centre_eV": -9.87, "lower_mark_eV": -10.0, "upper_mark_eV": -8.8}, "As 4p": {"electrons_per_atom": 4.8, "centre_eV": -1.63, "lower_mark_eV": -3.5, "upper_mark_eV": -0.8}}, "shares_within_0.3_eV_of_the_valence_band_top_percent": {"As 4p": 57, "Sr 4d": 17, "Au 5d": 2, "As 4s": 1, "the rest": 22}, "shares_within_0.3_eV_of_the_conduction_band_bottom_percent": {"Sr 4d": 65, "As 4s": 11, "As 4p": 5, "Au 5d": 1, "the rest": 18}, "shares_of_the_highest_filled_state_percent": {"As 4p": 62, "Sr 4d": 13, "Au 5d": 3, "the rest": 23}, "shares_of_the_lowest_empty_state_percent": {"Sr 4d": 70, "As 4s": 13, "the rest": 16}}, "structure": {"cell": {"a": 7.561}, "sites": [["Sr", "8c", 0.25, 0.25, 0.25], ["Au", "4a", 0, 0, 0], ["As", "4b", 0.5, 0.5, 0.5]], "relaxed_in": "r²SCAN+rVV10", "starting_structure": "a calculated one from the Materials Project"}, "ground_state": {"method": "r²SCAN+rVV10", "program": "our DFT code", "energy_above_hull_meV_per_atom": 37, "magnetic_order": "none"}, "notes_on_the_results": {"notes": ["The remaining notes are on the crystal's structure and ground state.", "At its size, the gap in r²SCAN+rVV10 is typically 20 to 40% too narrow, by our tests, and can be under half the real one."]}, "run_times": {"this_property": ["Our DFT code, r²SCAN+rVV10 single point with density of states, 2 runs (4 atoms, 7×7×7 k-mesh, 13×13×13 k-mesh for the density of states): 9 to 12 s each on 4 vCPUs (AMD EPYC).", "Of these, the runs added for the analysis of the shells (methods run: r²SCAN+rVV10) used 48 vCPU-seconds.", "Of these, the runs added for the analysis of the band edges (methods run: r²SCAN+rVV10) used 36 vCPU-seconds.", "A calculation may also rest on runs that weren't added for it."]}}